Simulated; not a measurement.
{"series": "Ions by the loss of F from ZrF₄₋ₙ(OH)ₙ, in the gas", "what_changes": "the number of F ligands that OH replaces, n", "about": "These values are gathered from the members' own records, and the series may have further members that aren't given here. A pair of members is compared in the methods that have both. The methods disagree on it if two put it in opposite orders, each by more than any stated margin, and it's otherwise too close to tell if one is within that margin. Signs are counted likewise. A percentage is null where the mean size is within the margin. Agreement between methods doesn't show that they're right.", "quantities": [{"quantity": "the threshold at 0 K of dissociative attachment, with the electron on what is lost, in eV", "methods_and_checks": ["A threshold is the least energy that an electron has to bring for the parts at rest, with no barrier or resonance calculated, and a negative one means that the step gives out energy. Single points in PySCF, in a triple-zeta basis with diffuse functions (quadruple zeta for CCSD(T)), on ωB97X-D3(BJ) structures, with a shared spin–orbit shift and, unless the value is vertical, zero-point energy. A member may never have been made. Each ion has the lowest form that any start reached. Other isomers weren't searched for, and may lie lower. Thresholds of attachment aren't checked against measurements."], "members": [{"member": "e⁻ + ZrF4 → ZrF3 + F⁻", "ωB97M-V": 3.37, "PBE0-D3(BJ)": 3.35, "r²SCAN-D4": 3.42, "B2GP-PLYP-D3(BJ)": 3.35, "CCSD(T)": 3.41}, {"member": "e⁻ + ZrF3(OH) → ZrF2(OH) + F⁻", "ωB97M-V": 3.38, "PBE0-D3(BJ)": 3.35, "r²SCAN-D4": 3.41, "B2GP-PLYP-D3(BJ)": 3.35, "CCSD(T)": 3.4}, {"member": "e⁻ + ZrF2(OH)2 → ZrF(OH)2 + F⁻", "ωB97M-V": 3.37, "PBE0-D3(BJ)": 3.34, "r²SCAN-D4": 3.39, "B2GP-PLYP-D3(BJ)": 3.34, "CCSD(T)": 3.38}, {"member": "e⁻ + ZrF(OH)3 → Zr(OH)3 + F⁻", "ωB97M-V": 3.36, "PBE0-D3(BJ)": 3.32, "r²SCAN-D4": 3.37, "B2GP-PLYP-D3(BJ)": 3.32, "CCSD(T)": 3.36}], "agreement": {"margin": 0.05, "all methods": {"on_each_member's_sign": {"agree": 4, "disagree": 0}, "on_each_pair's_order": {"agree": 0, "disagree": 0, "too_close_to_tell": 6}}, "PBE0-D3(BJ) against ωB97M-V": {"on_each_member's_sign": {"agree": 4, "disagree": 0}, "on_each_pair's_order": {"agree": 0, "disagree": 0, "too_close_to_tell": 6}, "mean_difference": -0.03, "mean_absolute_difference_as_percent_of_the_mean_size": 0.9, "mean_absolute_difference_in_changes_between_members_as_percent_of_their_mean_size": null}, "r²SCAN-D4 against ωB97M-V": {"on_each_member's_sign": {"agree": 4, "disagree": 0}, "on_each_pair's_order": {"agree": 0, "disagree": 0, "too_close_to_tell": 6}, "mean_difference": 0.0275, "mean_absolute_difference_as_percent_of_the_mean_size": 0.8, "mean_absolute_difference_in_changes_between_members_as_percent_of_their_mean_size": null}, "B2GP-PLYP-D3(BJ) against ωB97M-V": {"on_each_member's_sign": {"agree": 4, "disagree": 0}, "on_each_pair's_order": {"agree": 0, "disagree": 0, "too_close_to_tell": 6}, "mean_difference": -0.03, "mean_absolute_difference_as_percent_of_the_mean_size": 0.9, "mean_absolute_difference_in_changes_between_members_as_percent_of_their_mean_size": null}, "CCSD(T) against ωB97M-V": {"on_each_member's_sign": {"agree": 4, "disagree": 0}, "on_each_pair's_order": {"agree": 0, "disagree": 0, "too_close_to_tell": 6}, "mean_difference": 0.0175, "mean_absolute_difference_as_percent_of_the_mean_size": 0.5, "mean_absolute_difference_in_changes_between_members_as_percent_of_their_mean_size": null}}}, {"quantity": "the threshold at 0 K of dissociative ionisation, in eV", "methods_and_checks": ["A threshold is the least energy that an electron has to bring for the parts at rest, with no barrier or resonance calculated, and a negative one means that the step gives out energy. Single points in PySCF, in a triple-zeta basis with diffuse functions (quadruple zeta for CCSD(T)), on ωB97X-D3(BJ) structures, with a shared spin–orbit shift and, unless the value is vertical, zero-point energy. A member may never have been made. Each ion has the lowest form that any start reached. Other isomers weren't searched for, and may lie lower. The check that follows covers only the members that are marked as within it. On 16 measured thresholds of dissociative ionisation (of halomethanes, three hydrides and three carbonyls), ωB97M-V is off by a mean of 0.25 eV (2.1%), which passes the limit of 3% that was set beforehand, as do its trends."], "members": [{"member": "e⁻ + ZrF4 → ZrF3⁺ + F + 2 e⁻", "ωB97M-V": 14.59, "PBE0-D3(BJ)": 14.49, "r²SCAN-D4": 14.56, "B2GP-PLYP-D3(BJ)": 14.65, "CCSD(T)": 14.69}, {"member": "e⁻ + ZrF3(OH) → ZrF2(OH)⁺ + F + 2 e⁻", "ωB97M-V": 14.02, "PBE0-D3(BJ)": 13.9, "r²SCAN-D4": 13.99, "B2GP-PLYP-D3(BJ)": 14.06, "CCSD(T)": 14.11}, {"member": "e⁻ + ZrF2(OH)2 → ZrF(OH)2⁺ + F + 2 e⁻", "ωB97M-V": 13.5, "PBE0-D3(BJ)": 13.36, "r²SCAN-D4": 13.47, "B2GP-PLYP-D3(BJ)": 13.52, "CCSD(T)": 13.58}, {"member": "e⁻ + ZrF(OH)3 → Zr(OH)3⁺ + F + 2 e⁻", "ωB97M-V": 13.02, "PBE0-D3(BJ)": 12.87, "r²SCAN-D4": 12.99, "B2GP-PLYP-D3(BJ)": 13.03, "CCSD(T)": 13.1}], "agreement": {"margin": 0.05, "all methods": {"on_each_member's_sign": {"agree": 4, "disagree": 0}, "on_each_pair's_order": {"agree": 6, "disagree": 0}}, "PBE0-D3(BJ) against ωB97M-V": {"on_each_member's_sign": {"agree": 4, "disagree": 0}, "on_each_pair's_order": {"agree": 6, "disagree": 0}, "mean_difference": -0.127, "mean_absolute_difference_as_percent_of_the_mean_size": 0.9, "mean_absolute_difference_in_changes_between_members_as_percent_of_their_mean_size": 3.3}, "r²SCAN-D4 against ωB97M-V": {"on_each_member's_sign": {"agree": 4, "disagree": 0}, "on_each_pair's_order": {"agree": 6, "disagree": 0}, "mean_difference": -0.03, "mean_absolute_difference_as_percent_of_the_mean_size": 0.2, "mean_absolute_difference_in_changes_between_members_as_percent_of_their_mean_size": 0.0}, "B2GP-PLYP-D3(BJ) against ωB97M-V": {"on_each_member's_sign": {"agree": 4, "disagree": 0}, "on_each_pair's_order": {"agree": 6, "disagree": 0}, "mean_difference": 0.0325, "mean_absolute_difference_as_percent_of_the_mean_size": 0.2, "mean_absolute_difference_in_changes_between_members_as_percent_of_their_mean_size": 3.3}, "CCSD(T) against ωB97M-V": {"on_each_member's_sign": {"agree": 4, "disagree": 0}, "on_each_pair's_order": {"agree": 6, "disagree": 0}, "mean_difference": 0.0875, "mean_absolute_difference_as_percent_of_the_mean_size": 0.6, "mean_absolute_difference_in_changes_between_members_as_percent_of_their_mean_size": 1.3}}}, {"quantity": "the threshold at 0 K of dissociative attachment, with the electron on what remains, in eV", "methods_and_checks": ["A threshold is the least energy that an electron has to bring for the parts at rest, with no barrier or resonance calculated, and a negative one means that the step gives out energy. Single points in PySCF, in a triple-zeta basis with diffuse functions (quadruple zeta for CCSD(T)), on ωB97X-D3(BJ) structures, with a shared spin–orbit shift and, unless the value is vertical, zero-point energy. A member may never have been made. Each ion has the lowest form that any start reached. Other isomers weren't searched for, and may lie lower. Thresholds of attachment aren't checked against measurements."], "members": [{"member": "e⁻ + ZrF4 → ZrF3⁻ + F", "ωB97M-V": 5.7, "PBE0-D3(BJ)": 5.68, "r²SCAN-D4": 5.88, "B2GP-PLYP-D3(BJ)": 5.69, "CCSD(T)": 5.63}, {"member": "e⁻ + ZrF3(OH) → ZrF2(OH)⁻ + F", "ωB97M-V": 5.99, "PBE0-D3(BJ)": 5.92, "r²SCAN-D4": 6.1, "B2GP-PLYP-D3(BJ)": 5.96, "CCSD(T)": 5.89}, {"member": "e⁻ + ZrF2(OH)2 → ZrF(OH)2⁻ + F", "ωB97M-V": 6.25, "PBE0-D3(BJ)": 6.14, "r²SCAN-D4": 6.31, "B2GP-PLYP-D3(BJ)": 6.19, "CCSD(T)": 6.12}, {"member": "e⁻ + ZrF(OH)3 → Zr(OH)3⁻ + F", "ωB97M-V": 6.47, "PBE0-D3(BJ)": 6.33, "r²SCAN-D4": 6.48, "B2GP-PLYP-D3(BJ)": 6.4, "CCSD(T)": 6.33}], "agreement": {"margin": 0.05, "all methods": {"on_each_member's_sign": {"agree": 4, "disagree": 0}, "on_each_pair's_order": {"agree": 6, "disagree": 0}}, "PBE0-D3(BJ) against ωB97M-V": {"on_each_member's_sign": {"agree": 4, "disagree": 0}, "on_each_pair's_order": {"agree": 6, "disagree": 0}, "mean_difference": -0.085, "mean_absolute_difference_as_percent_of_the_mean_size": 1.4, "mean_absolute_difference_in_changes_between_members_as_percent_of_their_mean_size": 15.6}, "r²SCAN-D4 against ωB97M-V": {"on_each_member's_sign": {"agree": 4, "disagree": 0}, "on_each_pair's_order": {"agree": 6, "disagree": 0}, "mean_difference": 0.09, "mean_absolute_difference_as_percent_of_the_mean_size": 1.5, "mean_absolute_difference_in_changes_between_members_as_percent_of_their_mean_size": 21.8}, "B2GP-PLYP-D3(BJ) against ωB97M-V": {"on_each_member's_sign": {"agree": 4, "disagree": 0}, "on_each_pair's_order": {"agree": 6, "disagree": 0}, "mean_difference": -0.0425, "mean_absolute_difference_as_percent_of_the_mean_size": 0.7, "mean_absolute_difference_in_changes_between_members_as_percent_of_their_mean_size": 8.2}, "CCSD(T) against ωB97M-V": {"on_each_member's_sign": {"agree": 4, "disagree": 0}, "on_each_pair's_order": {"agree": 6, "disagree": 0}, "mean_difference": -0.11, "mean_absolute_difference_as_percent_of_the_mean_size": 1.8, "mean_absolute_difference_in_changes_between_members_as_percent_of_their_mean_size": 9.3}}}]}